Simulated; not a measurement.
{"formula": "BeO", "space_group": "P6_3mc", "property": "point defect", "of": {"defect": "S on O's site"}, "method": {"name": "HSE06 supercell at one k-point, with the atoms relaxed from where r²SCAN left them after a search in PBEsol, and corrected for its size, with r²SCAN's changes of energy in a larger supercell of 224 atoms", "program": "VASP 6.6.1, with our DFT code for the band gap and the permittivities, and pydefect 0.10.1 for the correction", "known_error": "This sort of defect wasn't checked systematically, but donors' levels deeper than 0.1 eV were 0.3 eV from measured ones on average, and anion vacancies' 0.5 eV; those tests had no larger supercell and no relaxation in the hybrid."}, "notes": ["Charges from +4 to −2 were calculated, in a supercell of 104 atoms whose images lie 9.7 Å apart. There, at one mean-value k-point, away from Γ, VASP relaxed 32 defect structures with PBEsol, and then, with r²SCAN, the best at each charge that the defect held. A relaxation stops, often at its first step in the second functional, once it is predicted to gain under 4 meV more in the first or 8 meV in the second, and that gain is counted. One that runs out of steps may have up to 50 meV left. The size correction (after Kumagai and Oba) uses a static permittivity of 6.7 to 7.5 by axis.", "No charge more positive than +4 was calculated, though it may reach one, so a level may be missing. An electron that might trap itself beside it wasn't sought. Only the nearest neighbours are listed, so longer bonds may be left out.", "The remaining notes are on the crystal's structure and ground state.", "The gap in r²SCAN is typically 20 to 30% too narrow, by our tests."], "caution": "Some of these results are doubtful; see the notes after them.", "structure": {"cell": {"a": 2.691, "c": 4.37}, "sites": [["Be", "2b", "1/3", "2/3", 0], ["O", "2b", "1/3", "2/3", 0.3777]], "relaxed_in": "r²SCAN", "starting_structure": "a measured one from the Crystallography Open Database"}, "values": {"host_band_gap_eV": 9.57, "stable_charges": [4, 2, 1, 0, -2], "further_charges_may_be_stable": true, "transition_levels": [{"charges": "+4/+2", "above_valence_band_eV": 0.51, "below_conduction_band_eV": 9.07}, {"charges": "+2/+1", "above_valence_band_eV": 1.5, "below_conduction_band_eV": 8.07}, {"charges": "+1/0", "above_valence_band_eV": 1.57, "below_conduction_band_eV": 8.01}, {"charges": "0/-2", "above_valence_band_eV": 8.99, "below_conduction_band_eV": 0.59}], "capture_of_a_carrier": {"charge_before": 1, "captures": "electron", "zero_phonon_line_eV": 8.01, "relaxation_energy_eV": 1.44, "mean_phonon_energy_meV": 94, "huang_rhys_factor": 15.4, "classical_barrier_to_nonradiative_capture_eV": 7.48, "emission_peak_if_radiative_eV": 6.57, "emission_width_at_300_K_eV": 0.89}}, "ground_state": {"method": "r²SCAN", "program": "our DFT code", "energy_above_hull_meV_per_atom": 0, "magnetic_order": "none"}, "notes_on_the_results": {"notes": ["VASP then relaxed the perfect cell and seven of the defect's structures in HSE06, on the same lattice. The perfect cell's atoms hardly moved. The valence-band top is the perfect cell's highest level, moved by r²SCAN's step from its k-point to the true top, and the gap of 9.6 eV is HSE06's by our DFT code.", "With r²SCAN, VASP also relaxed the states that are stable or nearly so in a larger supercell, of 224 atoms whose images lie 12.5 Å apart, and corrected them likewise. That changed their energies by −0.82 eV at +4, −0.40 eV at +3, −0.17 eV at +2, −0.07 eV at +1, −0.07 eV at 0, −0.18 eV at −1 and −0.40 eV at −2. HSE06 wasn't run in that cell, and its energies at those charges are given the same changes. A still larger cell might move a level by up to as much again, either way.", "As the Fermi level rises through the gap, the defect's charge goes from +4 to +2, then +1, then 0, then −2. (+4/+2) lies 0.51 eV above the valence-band top and 9.07 eV below the conduction-band bottom. It takes more than one electron at once, but there the charge +3 lies 0.10 eV higher, so near that a negative U isn't shown. (+2/+1) lies 1.50 eV above the valence-band top and 8.07 eV below the conduction-band bottom. (+1/0) lies 1.57 eV above the valence-band top and 8.01 eV below the conduction-band bottom. (0/−2) lies 8.99 eV above the valence-band top and 0.59 eV below the conduction-band bottom. It takes more than one electron at once (negative U), and there the charge −1 lies 0.24 eV higher.", "Counting from the valence-band top, the study from r²SCAN's energies, in the same gap, has (+4/+3) at 0.51 eV; (+3/+2) at 0.62 eV; (+2/+1) at 1.38 eV; (+1/0) at 1.79 eV; (0/−2) at 9.10 eV.", "At a charge of 0, it has 4 Be at 1.92 Å, where O had 4 Be at 1.64 Å. At a charge of +1, with one unpaired electron and 59% of the atoms' spin on one S, it has 4 Be at 1.95 to 2.24 Å, where O had 4 Be at 1.64 Å. At a charge of −2, it has 4 Be at 1.91 to 2.04 Å, where O had 4 Be at 1.64 Å. At a charge of +2, it has 1 O at 1.72 Å and 3 Be at 1.94 to 2.07 Å, where O had 4 Be at 1.64 Å, and lies 0.3 Å off the site, and one Be atom has moved 0.9 Å away from the defect's site. At a charge of +4, it has 2 O at 1.65 Å, where O had 4 Be at 1.64 Å, and lies 0.7 Å off the site, and one Be atom has moved 1.1 Å away from the defect's site.", "The defect's own relaxation in HSE06 gained 0.03 eV at +4, 0.02 eV at +3, 0.01 eV at +2, 0.01 eV at +1, 0.00 eV at 0, 0.01 eV at −1 and 0.01 eV at −2.", "At a charge of +1 the defect can capture an electron from the conduction-band bottom, which frees 8.01 eV. The atoms then move, by 1.1 amu^½ Å in mass-weighted distance, and give 1.44 eV to phonons, so the emission peaks at 6.57 eV. Of that relaxation, 0.43 eV is the correction for the cell's size, mostly for the ions' polarisation beyond it. The motion and its forces are only those within the cell. By the forces that set off that motion, the phonons' mean energy is 94 meV, and so the Huang–Rhys factor is 15. That makes the band 0.87 eV wide at half its height in the cold, and 0.89 eV at 300 K. The two states' parabolas cross 7.5 eV up, which is the classical barrier to capture without light. Any error in HSE06's gap passes into these energies. Stiff modes rule the phonons' mean energy, so the Huang–Rhys factor is a lower bound. In our one test, HSE06 put the emission of C in GaN 0.6 eV too low.", "The charge +1 is stable by only 0.04 eV, which is within this method's error, so it may not be stable at all. In the study in r²SCAN, the last hole at a charge of +4 is bound hardly more deeply, if at all, than one that traps itself in the perfect crystal, which gains 0.62 eV with its self-interaction avoided. So it may belong or pass to the host, and that charge may not be stable. HSE06 often makes so wide a gap too narrow, by a few tenths of an eV or, in the widest, by over 2 eV, so levels may lie further from one edge or both than is given, and one just inside the true gap may be missed."]}, "run_times": {"this_property": ["Our DFT code, r²SCAN single point (4 atoms, 486 k-points): 7 s on 4 vCPUs (Intel Xeon Platinum 8259CL).", "Our DFT code, HSE06 single point (4 atoms, 245 k-points): 2 s on 16 vCPUs (AMD EPYC).", "Our DFT code, r²SCAN single point with band energies (4 atoms, 847 k-points, bands at 4 k-points): 4 s on 4 vCPUs (AMD EPYC).", "Our DFT code, r²SCAN DFPT Γ-point phonons, permittivity and Born charges with their ground state (4 atoms, 486 k-points, 486-point k-mesh for the density and further k-points of its own for the field's response): 9 s on 4 vCPUs (AMD EPYC).", "pydefect, finite-size charge corrections, 50 runs: 2 to 4 s each on 4 vCPUs, summing to 2.1 min.", "Its runs, timed or not, include those on the perfect crystal, and the semilocal search for the defect's structures."]}}